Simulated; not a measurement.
{"formula": "Ca2(SO4)(OH)2", "space_group": "C2/c", "property": "elastic stiffness", "method": {"name": "r²SCAN, from the stresses under strains of about 1% with the atoms relaxed, at 0 K", "program": "dft", "known_error": "In our tests of r²SCAN on semiconductors and insulators without moments, the bulk modulus was typically 6% from the measured one (167 crystals), and the shear modulus 4%, mostly too high (57)."}, "notes": ["The constants are the independent ones, in Voigt's notation, with x along a and y in the plane of a and b.", "The first three moduli are a polycrystal's, as Hill's means of Reuss's and Voigt's bounds, and they give the sound speeds and the Debye temperature. The hydrostatic bulk modulus is a single crystal's, in the limit of zero pressure. The minimum conductivity is Cahill's estimate of what vibrations alone would carry in the same solid fully disordered, at high temperature, and isn't the crystal's.", "An elastically stable crystal can still have unstable vibrations.", "The remaining notes are on the crystal's structure and ground state.", "The gap in r²SCAN is typically 20 to 30% too narrow, by our tests."], "values": {"bulk_modulus_GPa": 59.7, "shear_modulus_GPa": 27.5, "young_modulus_GPa": 71.5, "poisson_ratio": 0.3, "elastically_stable": true, "elastic_constants_GPa": {"C11": 105, "C12": 42.8, "C13": 38.3, "C22": 91.3, "C23": 36.5, "C33": 107, "C44": 25.8, "C55": 21.3, "C66": 34.4, "C15": 4.3, "C25": -7.2, "C35": 8.5, "C46": -1.8}, "density_g_per_cm3": 2.53, "hydrostatic_bulk_modulus_GPa": 59.5, "bulk_modulus_bounds_GPa": [59.5, 59.9], "shear_modulus_bounds_GPa": [26.3, 28.7], "universal_anisotropy_index": 0.47, "bulk_over_shear_modulus": 2.17, "young_moduli_along_x_y_z_GPa": [78.9, 63.8, 83.1], "linear_compressibilities_along_x_y_z_per_TPa": [4.98, 6.35, 5.46], "longitudinal_sound_speed_km_per_s": 6.17, "transverse_sound_speed_km_per_s": 3.3, "mean_sound_speed_km_per_s": 3.68, "debye_temperature_K": 472, "minimum_lattice_thermal_conductivity_W_per_m_K": 1.3}, "structure": {"cell": {"a": 11.504, "b": 8.101, "c": 6.676, "beta": 117.57}, "sites": [["Ca", "8f", 0.2482, 0.0959, 0.3168], ["H", "8f", 0.086, 0.3621, 0.1895], ["S", "4e", 0, 0.813, 0.25], ["O", "8f", 0.0495, 0.2894, 0.6239], ["O", "8f", 0.1084, 0.0795, 0.9109], ["O", "8f", 0.1773, 0.3671, 0.3005]], "relaxed_in": "r²SCAN", "starting_structure": "a calculated one from the Open Quantum Materials Database"}, "ground_state": {"method": "r²SCAN", "program": "dft", "energy_above_hull_meV_per_atom": 10, "magnetic_order": "none"}, "run_times": {"this_property": ["r²SCAN relaxation in a fixed cell for the elastic constants, 9 runs (22 atoms, 75 k-points): from 7 s (2 steps) to 34 s (6 steps) on 16 vCPUs, summing to 2.7 min."]}}